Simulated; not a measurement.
{"formula": "K3BiNp2Se6", "space_group": "C2/m", "property": "orbital make-up of the electronic states", "method": {"name": "r²SCAN+rVV10, with Löwdin's projections of the states", "program": "our DFT code", "known_error": "In our tests on 61 crystals, our DFT code and VASP agreed within 0.05 eV on a centre and 1 point on a share nine times in ten, but another choice of orbitals often changes a share by 10 to 60% of itself, and typically moves a centre by 0.1 eV, or by 0.3 for an early metal's d and 0.7 for a metal's p."}, "notes": ["Our DFT code projects the states on free atoms' orbitals, made orthogonal by Löwdin's method, and our own script averages over energy, so counts and shares are approximate.", "A shell's centre is the mean energy of the middle 80% of its filled states, over all its element's atoms, and its marks are the means around their 10% and 90% points. Its count includes its share of the bonds, so a formally empty shell has one too.", "Energies are from the valence-band top, and states are counted down to −12 eV, or −17 for K 3p, Bi 6s, Bi 6p, Np 6d and Se 4p. A shell may have gaps between its marks, so its centre is a mean and needn't be a level. Weight in a distant band can pull a mark far out, and the centre too.", "In reality the 5f states of Np are much changed by spin–orbit coupling and by correlation, which are left out, so their figures are only a rough guide.", "The shares of the highest filled and the lowest empty state are means over any states that are degenerate with them. Those within 0.3 eV can differ, since a flatter band nearby can outweigh that state.", "The rest of the states lies in shells that aren't named, such as most elements' outer s, or in no orbital, as between the atoms. Most metals' empty p shells aren't projected on, so their neighbours' counts and shares take in part of that weight.", "The d shell of Np is wide enough to take in part of the neighbours' states, so its weight in the filled states can be too high.", "These states are calculated without spin–orbit coupling, which would split Bi 6p and Se 4p, and could mix or swap the make-up of the band edges.", "The remaining notes are on the crystal's structure and ground state.", "A partly filled 5f shell has several states in r²SCAN, and a calculation can end in one that is up to 0.1 eV per atom above the lowest, with another gap and another ranking of the magnetic orders.", "The ground state's moments on neptunium are the spins alone, without the orbital moments that spin–orbit coupling brings. The real moments on neptunium, and their order, may be quite different, or they may vanish.", "r²SCAN puts the filled 5f levels of neptunium too high and the empty ones too low, so the real gap may be much wider than r²SCAN's.", "The ground state's band edges weren't searched for again with spin–orbit coupling, so its gap with that may be too wide. The ground state's two gaps alone don't show whether spin–orbit coupling has inverted the bands.", "With spin–orbit coupling a gap in r²SCAN+rVV10 is usually too narrow, unless the bands are inverted, so it needn't be nearer the real one than the gap without.", "r²SCAN+rVV10 can choose the wrong magnetic order, or give one to a crystal that really has none."], "caution": "The crystal's structure or ground state is in some doubt; see the notes after the results.", "structure": {"cell": {"a": 7.474, "b": 12.863, "c": 7.944, "beta": 108.02}, "sites": [["K", "2a", 0, 0, 0], ["K", "4g", 0, 0.3354, 0], ["Bi", "2d", 0, 0.5, 0.5], ["Np", "4h", 0, 0.168, 0.5], ["Se", "4i", 0.2374, 0, 0.7127], ["Se", "8j", 0.2389, 0.3329, 0.7141]], "relaxed_in": "r²SCAN+rVV10", "starting_structure": "a calculated one from the Alexandria database"}, "values": {"filled_shells": {"K 3p": {"electrons_per_atom": 6.0, "centre_eV": -14.31, "lower_mark_eV": -14.4, "upper_mark_eV": -14.1}, "Bi 6s": {"electrons_per_atom": 2.0, "centre_eV": -10.92, "lower_mark_eV": -13.6, "upper_mark_eV": -4.3}, "Bi 6p": {"electrons_per_atom": 2.2, "centre_eV": null, "lower_mark_eV": null, "upper_mark_eV": -3.3}, "Np 6d": {"electrons_per_atom": 1.9, "centre_eV": null, "lower_mark_eV": null, "upper_mark_eV": -2.1}, "Np 5f": {"electrons_per_atom": 4.2, "centre_eV": -0.42, "lower_mark_eV": -1.7, "upper_mark_eV": -0.1}, "Se 4p": {"electrons_per_atom": 4.8, "centre_eV": -2.66, "lower_mark_eV": -4.1, "upper_mark_eV": -1.8}}, "shares_within_0.3_eV_of_the_valence_band_top_percent": {"Np 5f": 85, "Se 4p": 11, "Np 6d": 1, "Bi 6p": 1, "the rest": 1}, "shares_within_0.3_eV_of_the_conduction_band_bottom_percent": {"Np 5f": 70, "Np 6d": 11, "Bi 6p": 8, "Se 4p": 5, "the rest": 6}, "shares_of_the_highest_filled_state_percent": {"Np 5f": 79, "Se 4p": 18, "Np 6d": 1, "the rest": 1}, "shares_of_the_lowest_empty_state_percent": {"Np 6d": 37, "Np 5f": 35, "Bi 6p": 11, "Se 4p": 6, "the rest": 10}}, "ground_state": {"method": "r²SCAN+rVV10", "program": "our DFT code", "energy_above_hull_meV_per_atom": 0, "magnetic_order": "antiferromagnetic", "kind_of_order_is_decided_in_this_method": false}, "notes_on_the_results": {"notes": ["Part of Bi 6p lies far down, among the s bands, which pull its lower mark down to −10.3 eV, and can pull its centre too, which comes out at −4.53 eV, so neither is given as a value.", "Part of Np 6d lies far down, among the s bands, which pull its lower mark down to −12.8 eV, and can pull its centre too, which comes out at −4.22 eV, so neither is given as a value.", "The highest energy at which K 3p holds most of the states is −14.19 eV, and the next band begins 0.20 eV above that.", "The remaining notes are on the crystal's structure and ground state.", "Its orders lie further apart than couplings of spins could put them, mostly by their fillings of the 5f orbitals, so the order is in doubt."]}, "run_times": {"this_property": ["Our DFT code, r²SCAN+rVV10 single point with density of states (24 atoms, 48 k-points, 320-point k-mesh for the density of states, spin-polarised): 16 min on 16 vCPUs (Intel Xeon)."]}}